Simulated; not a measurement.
{"formula": "C8H16N6S2", "space_group": "C2/c", "property": "refractive index and optical absorption", "method": {"name": "r²SCAN+rVV10 by independent particles, moved to HSE06's gap, without excitons, local fields, phonons or spin–orbit coupling", "program": "dft", "known_error": "In our tests on three crystals of molecules or rare-gas atoms the refractive index was 6 to 9% too high, partly because their relaxed cells are denser than the measured ones."}, "notes": ["Local fields, which are strong in a molecule or a molecular ion, would lower the index most along its bonds, and can halve the birefringence.", "The onsets rest on HSE06's gap, which is too narrow in such crystals, and leave out excitons, which lower a real edge and so take back much of that error, or reverse it. In our two tests, that gap lay 0.3 and 0.4 eV above the measured edge of absorption.", "Coordinates of k are in the reciprocal axes of the conventional cell."], "caution": "The crystal's structure or ground state is in some doubt; see the notes after the results.", "values": {"refractive_index_at_long_wavelengths": 1.76, "electronic_permittivity": 3.1, "refractive_index_at_589_nm": 1.81, "refractive_index_at_589_nm_by_polarisation": {"at 29° from c": 1.68, "along b": 1.77, "at 13° from a": 1.98}, "birefringence_at_long_wavelengths": 0.23, "birefringence_at_589_nm": 0.299, "abbe_number": 15, "onset_of_direct_absorption_at_1_per_μm_eV": 2.94, "onset_above_band_gap_eV": 0.27, "onset_of_direct_absorption_at_10_per_μm_eV": 3.6, "direct_absorption_at_589_nm_per_μm": 0, "efficiency_of_an_ideal_solar_cell_0.5_μm_thick_by_direct_absorption_percent": 4.9}, "structure": {"cell": {"a": 9.641, "b": 7.222, "c": 17.395, "beta": 105.54}, "sites": [["C", "4e", 0, 0.1846, 0.25], ["C", "4e", 0, 0.7179, 0.25], ["C", "8f", 0.026, 0.4373, 0.4714], ["C", "8f", 0.1202, 0.0491, 0.8405], ["C", "8f", 0.1365, 0.0506, 0.7067], ["H", "8f", 0.0058, 0.3698, 0.6996], ["H", "8f", 0.0334, 0.2063, 0.098], ["H", "8f", 0.0959, 0.2718, 0.2678], ["H", "8f", 0.1146, 0.1358, 0.8911], ["H", "8f", 0.1457, 0.275, 0.0356], ["H", "8f", 0.1418, 0.138, 0.6562], ["H", "8f", 0.2155, 0.0394, 0.3583], ["H", "8f", 0.2317, 0.0382, 0.2228], ["N", "8f", 0.0085, 0.0699, 0.1814], ["N", "8f", 0.0555, 0.2924, 0.0547], ["N", "8f", 0.1312, 0.1686, 0.7743], ["S", "8f", 0.1767, 0.4838, 0.4447]], "relaxed_in": "r²SCAN+rVV10", "starting_structure": "a measured one from the Crystallography Open Database"}, "ground_state": {"method": "r²SCAN+rVV10", "program": "dft", "energy_above_hull_meV_per_atom": 187, "magnetic_order": "none"}, "notes_on_the_results": {"notes": ["Every transition is moved up by 0.90 eV, which makes the least direct gap 2.81 eV, as in HSE06. The band gap in HSE06 is 2.67 eV, and without phonons nothing is absorbed between the two.", "The transition across r²SCAN+rVV10's least direct gap, at the zone-boundary point k = (0.5, 0.5, 0), is weak: its Kane energy 2|p|²/m is 0.03 eV, as a mean over polarisations. That is summed over the 2 transitions within about 0.03 eV of the lowest. The first transition at that point whose mean Kane energy is 1 eV or more lies 0.83 eV higher.", "Some polarisation reaches 1 per μm at 2.82 eV, and at 3.32 eV all of them do, a spread of 0.50 eV. The first polarisation lies along a and the last at 32° from c, 72° apart. In between, the strongest absorption falls back to 1.6 per μm, at 3.10 eV.", "Up to 10 eV, the mean ε₂, smoothed by 0.1 eV, has peaks of 2.1 at 4.1 eV and 2.5 at 6.8 eV.", "Sunlight (AM1.5G) offers 4.3 mA/cm² above the band gap of 2.67 eV, of which a film 500 nm thick on a mirror, with no reflection at its front, absorbs 2.3 by direct transitions. With only the radiative loss of a perfect absorber with that gap, a film's efficiency would be 4.9%.", "The remaining notes are on the crystal's structure and ground state.", "In our tests on crystals of molecules, so narrow a gap in r²SCAN+rVV10 was typically 25 to 40% narrower than HSE06's, which may itself be too narrow."]}, "run_times": {"this_property": ["HSE06 single point with band energies (64 atoms, 15 k-points, bands at 5 k-points): 51 s on 16 vCPUs (Intel Xeon).", "r²SCAN+rVV10 single point with independent-particle optics (64 atoms, 36 k-points, 237 bands, k·p interpolation between the k-points): 32 s on 16 vCPUs (Intel Xeon).", "r²SCAN+rVV10 single point with independent-particle optics (64 atoms, 36 k-points, 1 k-point for the optics, 82 empty bands): 20 s on 16 vCPUs (Intel Xeon).", "Together these used 27 vCPU-minutes."]}}